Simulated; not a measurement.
{"formula": "K2P2O5F2", "space_group": "C2/c", "property": "band gap", "method": {"name": "HSE06, without phonons or spin–orbit coupling, but for the values that name the coupling", "program": "dft"}, "notes": ["Coordinates of k are in the reciprocal axes of the conventional cell."], "structure": {"cell": {"a": 12.594, "b": 7.552, "c": 7.229, "beta": 91.77}, "sites": [["K", "8f", 0.1406, 0.1357, 0.3666], ["P", "8f", 0.098, 0.3026, 0.8596], ["O", "4e", 0, 0.604, 0.25], ["O", "8f", 0.0609, 0.2005, 0.0205], ["O", "8f", 0.1707, 0.2164, 0.7291], ["F", "8f", 0.1527, 0.4782, 0.9315]], "relaxed_in": "r²SCAN", "starting_structure": "a measured one from the Crystallography Open Database"}, "values": {"band_gap_eV": 7.1, "gap_type": "indirect", "valence_top_at": "zone-boundary point k = (0.5, 0.5, 0)", "conduction_bottom_at": "Γ", "least_direct_gap_eV": 7.17, "least_direct_gap_at": "Γ", "band_gap_with_spin_orbit_eV": 7.1}, "ground_state": {"method": "r²SCAN", "program": "dft", "energy_above_hull_meV_per_atom": 0, "band_gap_eV": 5.96, "magnetic_order": "none"}, "notes_on_the_results": {"notes": ["Spin–orbit coupling doesn't change the gap in r²SCAN on this structure, and so is taken not to change HSE06's."], "on_the_method": {"known_error": "In our tests on 19 crystals other than halides to which it gave over 6 eV, HSE06 missed the measured gap, mostly an edge of absorption, by 0.65 eV on average, and was usually too narrow."}}, "run_times": {"this_property": ["HSE06 single point with band energies (22 atoms, 18 k-points, bands at 4 k-points): 30 s on 16 vCPUs (AMD EPYC).", "r²SCAN+SOC single point with band energies (22 atoms, 30 k-points, with a search for the band edges over many further k-points): 23 s on 16 vCPUs (AMD EPYC).", "Together these used 14 vCPU-minutes.", "Of these, the runs added for a study of the band edges with spin–orbit coupling (methods run: r²SCAN+SOC) used 6.1 vCPU-minutes.", "A calculation may also rest on runs that weren't added for it."]}}